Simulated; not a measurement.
{"formula": "InNpVCl6", "space_group": "P-31c", "property": "electric field gradients and quadrupole couplings", "method": {"name": "r²SCAN+U (U = 1 eV on Np and 1 eV on V)", "program": "dft", "known_error": "In our tests on 74 crystals, none a known magnet or with a U, 83 quadrupole couplings lay typically 10% from the measured ones, but small ones can be far off, and in four salts with nearly degenerate d orbitals Fe's Mössbauer splittings were mostly 1.6 to 3 times too large."}, "notes": ["The gradients are for atoms at rest. Vzz is the tensor's principal value of largest size. A coupling is the size of eQVzz/h, for the isotope's tabulated quadrupole moment Q (Stone, IAEA, INDC(NDS)-0833, 2021).", "Spin–orbit coupling is left out, which can move the gradients at and beside In and Np. In our tests it moved some heavy elements' by next to nothing, and Bi's in Bi₂Se₃ by over half.", "The gradients are those of the magnetic state, whose order, uneven filling of the orbitals or slight distortion can give a site a gradient or an asymmetry that the structure's symmetry forbids. Where it makes a site's atoms differ, the largest is given. An NQR line leaves out the hyperfine field of that order, which would split it.", "The remaining notes are on the crystal's structure and ground state.", "The ground state's moments on neptunium are the spins alone, without the orbital moments that spin–orbit coupling brings. The real moments on neptunium, and their order, may be quite different, or they may vanish.", "In our tests on five chlorides and bromides, the gap in r²SCAN with a U was up to 1.5 eV too narrow.", "r²SCAN+U can choose the wrong magnetic order, or give one to a crystal that really has none."], "caution": "The crystal's structure or ground state is in some doubt; see the notes after the results.", "structure": {"cell": {"a": 6.864, "c": 13.742}, "sites": [["In", "2b", 0, 0, 0], ["Np", "2c", "1/3", "2/3", 0.25], ["V", "2d", "2/3", "1/3", 0.25], ["Cl", "12i", 0.028, 0.3774, 0.6435]], "relaxed_in": "r²SCAN+U (U = 1 eV on Np and 1 eV on V)", "starting_structure": "a calculated one from the Alexandria database"}, "values": {"sites": {"In": {"Vzz_1e21_V_per_m2": -1.35, "asymmetry": 0.0, "isotope": "115In", "quadrupole_coupling_size_MHz": 25.2, "highest_NQR_line_MHz": 4.2}, "Np": {"Vzz_1e21_V_per_m2": null}, "V": {"Vzz_1e21_V_per_m2": -0.21, "asymmetry": 0.0, "isotope": "51V", "quadrupole_coupling_size_MHz": 0.261, "highest_NQR_line_MHz": 0.056}, "Cl": {"Vzz_1e21_V_per_m2": -5.35, "asymmetry": 0.68, "Vzz_axis": "at 89° to its shortest bond (to V)", "isotope": "35Cl", "quadrupole_coupling_size_MHz": 10.6, "highest_NQR_line_MHz": 5.68}}}, "ground_state": {"method": "r²SCAN+U", "program": "dft", "energy_above_hull_meV_per_atom": 60, "magnetic_order": "antiferromagnetic", "kind_of_order_is_decided_in_this_method": false}, "notes_on_the_results": {"notes": ["In 10²¹ V/m², Vzz comes out as +17.3 (asymmetry 0.00) at Np. That isn't given as a value, since the f shell may be partly filled, and this calculation can't be relied on for which of its orbitals are filled.", "By Löwdin's projections, Cl's p orbital along the axis of Vzz holds 1.89 electrons, and the two across it 1.79 each on average. These counts move charge from anions to cations, so they compare only between sites with like neighbours, and to about 0.03 electron. In our tests an imbalance of under 0.2 electron followed the gradient poorly.", "The remaining notes are on the crystal's structure and ground state.", "The magnetic order is undecided, since the lowest states are too close to rank with confidence.", "The gap depends on the order: in r²SCAN+U and on the same k-points, another state, with a net moment of 1.0 μB per formula unit, has a gap that is 0.10 eV narrower.", "The electrons with a U may settle in several states, and this is the lowest that a search found in this cell."]}, "run_times": {"this_property": ["r²SCAN+U single point with electric field gradients (18 atoms, 75 k-points, spin-polarised): 37 s on 16 vCPUs (AMD EPYC).", "r²SCAN+U single point (18 atoms, 75 k-points, spin-polarised): 62 s on 16 vCPUs (AMD EPYC).", "Together these used 26 vCPU-minutes."]}}